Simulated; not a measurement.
{"material": "amorphous SiO₂/largely crystalline HfO₂ with an oxide layer of 75% Be and 25% Ce", "family": "dipole layers between amorphous silica and largely crystalline hafnia", "design": {"dopant": "Be", "codopant": "Ce", "share": 25}, "added_cations_1e14_per_cm2": {"Be": 5.44, "Ce": 1.81}, "method": "Learned potentials made this structure. NEP89 quenched the two films, and PET-MAD relaxed them, and then, with every mass set to 25 u, melted the middle of the stack at 5000 K, held it at 3200 K for 4.5 ps, cooled it to 1400 K in 9 ps and then to 100 K, and relaxed it. r²SCAN at 500 eV (PAW, Γ point, dipole correction) then relaxed it for up to 12 steps, towards 0.12 eV/Å. Atoms tagged 0 stayed where the potentials put them, and those tagged 2 moved as one body. The undoped stacks' and crystalline oxides' values were calculated beforehand in the DFT code, with the same PAW files. A threshold shift is the vacuum step of a blank, which is the same stack with a layer of HfO₂, less this stack's.", "check_against_measurements": "This method missed its check: for six elements, differences between mean shifts were 0.32 V off, where 0.25 was allowed and predicting no change gives 0.44. That supports a large change's direction, and not its size. The other quantities are unchecked. No measured shift was compared for Be. No measured shift was compared for Ce.", "limits": "There is no silicon channel, gate metal or fixed charge, and the layer was put at the interface by hand. The potentials have no explicit long-range electrostatics. PET-MAD's energies favour large dipoles more than r²SCAN's do, so it probably exaggerates differences between layers. The slab's free faces can set its gap. The melt's height is fixed by an assumed volume for each oxide, which the added thickness mostly repeats.", "note": "This is one small glass. Its step scatters from glass to glass by 0.6 to 1.2 V, depending on the layer, so only the mean of many is a prediction. A state's shares are as the DFT code divides it among the atoms, and another division would give other shares.", "zero_of_the_shifts": "The blank only adds HfO₂ to HfO₂, which should shift nothing, yet its vacuum step lies 0.26 ± 0.05 V from that of the stack with no layer, for an unknown cause. So the zero of these shifts is unsure by about that much, and those from the blank were mostly more negative than the measured ones. This layer's mean shift is negative from the blank and positive from the stack with no layer, so the calculation doesn't show which way it moves a threshold.", "threshold_shift_of_all_cells_V": {"mean": -0.1, "standard_error": 0.067, "cells": 124, "mean_from_the_stack_with_no_layer": 0.153}, "r2SCAN": {"vacuum_step_hafnia_less_silica_eV": -2.13, "slab_gap_eV": 1.69, "highest_filled_state_shares": {"O": 0.95, "Si": 0.04, "Hf": 0.01, "Be": 0.0, "Ce": 0.0}, "lowest_empty_state_shares": {"O": 0.03, "Si": 0.0, "Hf": 0.0, "Be": 0.0, "Ce": 0.97}, "threshold_shift_V": 0.748, "largest_force_left_eV_per_angstrom": 0.113, "dopants": {"Be": {"effective_coordination_number": 3.23, "oxygen_bond_angstrom": 1.594, "share_of_its_oxygens_on_Si": 0.35, "share_of_its_oxygens_on_Hf": 0.65}, "Ce": {"effective_coordination_number": 3.95, "oxygen_bond_angstrom": 2.168, "share_of_its_oxygens_on_Si": 0.7, "share_of_its_oxygens_on_Hf": 0.4}}, "Si_O_Si_bridges": 40, "oxygens_on_one_Si": 16, "O_O_bonds": 0}, "structure_from_the_learned_potentials": {"cell_angstrom": [10.5, 10.5, 28.0], "elements": "O O O O O O O O Si O Si O O O Si O Si O O Si O Si O O Si Si Si O O O Si O O O Si O Si O O O Si O O O O O O O O Si Si Si Si O Si O O O O Si O O Si O Si O Si O O O Si Si Hf O O Hf Hf O O O O Hf O O O O O Hf O Hf O O O O Hf O O Hf O Hf O Hf O O O O O O Hf O O O O Hf Hf Hf O Hf O O Hf O O O Hf O Hf O O O Hf Hf O O Hf O Hf O O O Hf O Hf O O Be O O O Be Ce O O Be O Be Ce Be O Be O O", "tags": "001010101101101100101000000111100101010101101000101000101111001110101011212122221212212111121121211212122211222212112122112122122122112111121211111111111111111111", "positions_angstrom": [[5.346, 7.885, 5.464], [6.791, 5.822, 5.865], [6.767, 8.561, 9.334], [0.037, 2.566, 6.68], [2.758, 7.467, 11.675], [3.437, 4.273, 8.099], [8.482, 3.151, 11.842], [1.665, 0.792, 5.712], [6.754, 5.993, 11.171], [6.298, 0.481, 10.132], [1.586, 2.216, 6.474], [7.238, 5.217, 9.812], [0.988, 9.379, 10.413], [2.336, 8.826, 7.211], [7.366, 10.125, 9.282], [1.847, 3.186, 10.074], [7.77, 0.373, 6.313], [4.191, 5.452, 5.841], [5.178, 4.15, 15.407], [1.474, 7.513, 7.687], [6.011, 2.894, 11.104], [8.383, 5.905, 6.134], [7.542, 0.557, 7.909], [5.347, 9.317, 7.661], [9.937, 8.491, 5.924], [5.214, 8.133, 8.776], [2.143, 9.734, 5.85], [0.526, 3.676, 12.094], [7.317, 0.027, 15.07], [5.207, 6.43, 10.846], [10.148, 10.214, 10.924], [5.153, 6.782, 7.86], [8.458, 3.424, 8.0], [2.368, 1.967, 12.455], [2.932, 2.97, 8.914], [4.671, 0.862, 12.059], [5.375, 6.476, 6.263], [7.722, 7.192, 11.667], [8.534, 5.994, 7.76], [0.368, 7.069, 11.516], [9.028, 3.075, 6.502], [6.618, 2.613, 13.683], [9.684, 4.705, 10.03], [8.937, 9.77, 6.014], [9.492, 5.45, 12.766], [9.098, 7.178, 5.388], [3.725, 9.862, 5.409], [1.899, 6.135, 6.908], [8.881, 10.12, 9.899], [8.52, 4.809, 8.87], [4.342, 7.72, 11.316], [2.922, 4.879, 6.668], [5.168, 9.394, 6.032], [10.449, 7.977, 7.379], [8.745, 9.859, 15.366], [0.84, 8.941, 5.145], [4.117, 8.486, 9.877], [0.197, 1.248, 11.024], [1.303, 9.246, 17.181], [1.292, 2.388, 11.396], [6.382, 10.398, 5.599], [2.355, 1.893, 7.861], [1.469, 7.859, 10.671], [4.146, 2.103, 9.612], [6.945, 3.366, 12.329], [8.192, 1.866, 5.805], [5.234, 1.554, 10.688], [2.261, 3.598, 5.877], [1.719, 7.172, 9.234], [8.988, 4.465, 5.65], [9.583, 4.301, 11.629], [3.685, 4.88, 15.352], [3.946, 2.442, 22.429], [9.246, 0.873, 18.342], [2.657, 4.195, 22.799], [5.538, 7.818, 17.377], [1.28, 4.194, 21.33], [0.158, 9.445, 21.033], [7.938, 5.938, 20.839], [7.932, 9.439, 20.838], [4.043, 2.364, 17.141], [3.942, 9.442, 22.43], [3.943, 4.181, 18.96], [5.411, 5.943, 21.032], [5.096, 7.692, 22.851], [6.815, 4.183, 19.205], [2.684, 9.443, 20.847], [5.379, 4.115, 17.565], [6.33, 5.901, 17.49], [9.316, 7.575, 12.773], [9.95, 0.426, 15.284], [7.902, 7.691, 22.791], [6.651, 2.444, 17.335], [0.476, 7.058, 14.279], [1.279, 7.695, 21.331], [2.556, 3.73, 15.247], [2.651, 0.693, 22.801], [2.752, 9.395, 18.706], [4.244, 1.838, 14.462], [3.948, 5.942, 22.427], [3.421, 5.928, 14.165], [6.531, 4.194, 21.324], [4.002, 0.69, 19.134], [10.343, 7.695, 22.855], [5.098, 4.193, 22.852], [2.654, 7.695, 22.803], [6.534, 9.599, 17.506], [8.738, 6.639, 16.734], [9.191, 9.442, 22.422], [2.688, 5.946, 20.846], [0.16, 2.445, 21.033], [5.407, 9.445, 21.034], [1.464, 4.188, 19.268], [9.193, 2.444, 22.423], [5.376, 0.778, 17.759], [0.476, 0.716, 16.988], [5.094, 0.694, 22.854], [2.644, 2.437, 18.718], [7.901, 0.695, 22.787], [10.341, 0.694, 22.851], [0.043, 7.58, 17.449], [3.719, 9.617, 14.512], [7.904, 4.196, 22.8], [6.831, 0.76, 19.269], [6.524, 0.694, 21.322], [7.934, 2.452, 20.839], [8.127, 9.522, 18.723], [0.163, 5.946, 21.038], [10.345, 4.192, 22.853], [1.499, 0.627, 19.07], [1.277, 0.694, 21.329], [9.192, 5.942, 22.425], [9.674, 9.487, 12.282], [8.658, 8.363, 14.599], [6.527, 7.694, 21.321], [9.12, 9.242, 16.899], [2.667, 5.887, 18.657], [3.906, 7.61, 18.618], [9.315, 7.717, 18.992], [2.686, 2.44, 20.848], [8.025, 5.972, 18.613], [5.408, 2.445, 21.034], [8.134, 2.523, 18.747], [9.289, 4.197, 18.381], [4.064, 9.684, 17.039], [0.394, 4.162, 18.016], [0.954, 5.76, 17.448], [1.476, 7.669, 19.169], [2.254, 0.914, 15.99], [5.421, 2.857, 14.533], [1.449, 5.698, 13.338], [6.676, 4.966, 12.427], [6.331, 7.749, 15.561], [3.102, 2.23, 15.573], [0.927, 2.668, 17.479], [3.673, 1.559, 13.013], [5.57, 9.902, 13.89], [7.838, 7.397, 15.65], [5.202, 8.48, 12.398], [3.124, 10.137, 15.8], [6.799, 7.739, 19.12], [3.771, 5.611, 16.839]]}, "structure_after_r2SCAN": {"cell_angstrom": [10.5, 10.5, 28.0], "elements": "O O O O O O O O Si O Si O O O Si O Si O O Si O Si O O Si Si Si O O O Si O O O Si O Si O O O Si O O O O O O O O Si Si Si Si O Si O O O O Si O O Si O Si O Si O O O Si Si Hf O O Hf Hf O O O O Hf O O O O O Hf O Hf O O O O Hf O O Hf O Hf O Hf O O O O O O Hf O O O O Hf Hf Hf O Hf O O Hf O O O Hf O Hf O O O Hf Hf O O Hf O Hf O O O Hf O Hf O O Be O O O Be Ce O O Be O Be Ce Be O Be O O", "tags": "001010101101101100101000000111100101010101101000101000101111001110101011212122221212212111121121211212122211222212112122112122122122112111121211111111111111111111", "positions_angstrom": [[5.346, 7.885, 5.464], [6.791, 5.822, 5.865], [6.74, 8.587, 9.355], [0.037, 2.566, 6.68], [2.644, 7.466, 11.61], [3.437, 4.273, 8.099], [8.349, 3.214, 11.955], [1.665, 0.792, 5.712], [6.66, 6.027, 11.089], [6.26, 0.512, 10.158], [1.586, 2.216, 6.474], [7.209, 5.196, 9.794], [0.927, 9.446, 10.436], [2.336, 8.826, 7.211], [7.322, 10.155, 9.287], [1.807, 3.235, 10.042], [7.77, 0.373, 6.313], [4.191, 5.452, 5.841], [4.765, 4.35, 15.34], [1.474, 7.513, 7.687], [5.905, 2.893, 11.218], [8.383, 5.905, 6.134], [7.542, 0.557, 7.909], [5.347, 9.317, 7.661], [9.937, 8.491, 5.924], [5.214, 8.133, 8.776], [2.143, 9.734, 5.85], [0.429, 3.745, 12.085], [6.766, 0.229, 14.973], [5.113, 6.436, 10.708], [10.087, 10.294, 10.918], [5.153, 6.782, 7.86], [8.458, 3.424, 8.0], [2.275, 2.045, 12.424], [2.932, 2.97, 8.914], [4.565, 0.856, 12.102], [5.375, 6.476, 6.263], [7.597, 7.248, 11.577], [8.534, 5.994, 7.76], [0.22, 7.181, 11.546], [9.028, 3.075, 6.502], [6.43, 2.875, 13.833], [9.641, 4.691, 10.053], [8.937, 9.77, 6.014], [9.345, 5.525, 12.725], [9.098, 7.178, 5.388], [3.725, 9.862, 5.409], [1.899, 6.135, 6.908], [8.839, 10.158, 9.892], [8.52, 4.809, 8.87], [4.216, 7.696, 11.224], [2.922, 4.879, 6.668], [5.168, 9.394, 6.032], [10.449, 7.977, 7.379], [8.199, 10.063, 15.195], [0.84, 8.941, 5.145], [4.06, 8.517, 9.819], [0.109, 1.336, 10.998], [0.712, 9.489, 16.992], [1.212, 2.473, 11.361], [6.382, 10.398, 5.599], [2.355, 1.893, 7.861], [1.348, 7.904, 10.664], [4.113, 2.107, 9.648], [6.801, 3.468, 12.419], [8.192, 1.866, 5.805], [5.174, 1.548, 10.742], [2.261, 3.598, 5.877], [1.611, 7.187, 9.249], [8.988, 4.465, 5.65], [9.461, 4.321, 11.643], [3.304, 5.08, 15.207], [3.33, 2.671, 22.25], [8.66, 1.099, 18.136], [2.041, 4.424, 22.62], [4.952, 8.023, 17.266], [0.665, 4.423, 21.15], [-0.458, 9.674, 20.854], [7.322, 6.166, 20.66], [7.317, 9.668, 20.659], [3.445, 2.644, 17.013], [3.327, 9.671, 22.251], [3.333, 4.417, 18.865], [4.796, 6.172, 20.852], [4.481, 7.921, 22.671], [6.231, 4.394, 19.049], [2.069, 9.672, 20.668], [4.799, 4.334, 17.494], [5.744, 6.128, 17.37], [9.108, 7.724, 12.746], [9.413, 0.614, 15.1], [7.287, 7.92, 22.612], [6.053, 2.658, 17.17], [0.034, 7.202, 14.314], [0.664, 7.924, 21.152], [2.172, 3.95, 14.947], [2.036, 0.922, 22.622], [2.148, 9.628, 18.506], [3.983, 1.948, 14.51], [3.332, 6.171, 22.248], [3.1, 6.2, 14.084], [5.916, 4.423, 21.145], [3.404, 0.894, 18.921], [9.727, 7.924, 22.675], [4.483, 4.422, 22.673], [2.039, 7.924, 22.624], [5.936, 9.811, 17.345], [8.152, 6.84, 16.554], [8.575, 9.671, 22.243], [2.072, 6.175, 20.667], [-0.455, 2.674, 20.854], [4.791, 9.674, 20.855], [0.84, 4.414, 19.093], [8.577, 2.672, 22.244], [4.78, 0.994, 17.546], [-0.071, 0.975, 16.777], [4.478, 0.923, 22.675], [2.039, 2.676, 18.548], [7.285, 0.924, 22.608], [9.726, 0.922, 22.672], [-0.534, 7.799, 17.234], [3.08, 9.809, 14.262], [7.288, 4.425, 22.621], [6.228, 0.988, 19.082], [5.908, 0.923, 21.143], [7.319, 2.68, 20.66], [7.542, 9.751, 18.541], [-0.452, 6.174, 20.859], [9.73, 4.421, 22.674], [0.893, 0.867, 18.877], [0.662, 0.923, 21.15], [8.577, 6.17, 22.246], [9.578, 9.598, 12.285], [8.105, 8.568, 14.422], [5.911, 7.923, 21.142], [8.524, 9.436, 16.724], [2.06, 6.106, 18.492], [3.299, 7.836, 18.44], [8.731, 7.922, 18.794], [2.07, 2.669, 20.668], [7.465, 6.191, 18.437], [4.793, 2.674, 20.854], [7.54, 2.729, 18.567], [8.693, 4.415, 18.207], [3.485, 9.888, 16.812], [-0.207, 4.396, 17.83], [0.36, 5.972, 17.277], [0.874, 7.907, 18.978], [1.73, 1.163, 15.811], [5.158, 2.993, 14.588], [1.118, 5.823, 13.348], [6.533, 5.069, 12.39], [5.765, 7.948, 15.426], [2.676, 2.439, 15.411], [0.357, 2.929, 17.268], [3.535, 1.579, 13.022], [5.068, 9.781, 13.922], [7.284, 7.602, 15.474], [5.053, 8.4, 12.364], [2.542, 10.351, 15.563], [6.208, 7.971, 18.96], [3.212, 5.761, 16.714]]}, "run_times": ["melt and quench of 2 cells with the learned potential PET-MAD, 64 runs (162 atoms): 1,854 to 4,591 s each on 4 vCPUs (AMD EPYC, Intel Xeon).", "r²SCAN relaxation, 128 runs (162 atoms): 320 to 6,192 s each on 16 vCPUs (AMD EPYC, Intel Xeon).", "HSE06 single point, 4 runs (162 atoms): 455 to 1,738 s each on 16 vCPUs (AMD EPYC, Intel Xeon)."]}